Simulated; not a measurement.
{"material": "C2/m Al₂O₃(100) on Fm-3m Ag(100)", "what": "A dielectric film's permittivity, and the inverse capacitance of its ideal interface, calculated in r²SCAN+rVV10", "check_against_measurements": "The interface capacitance from this method failed its check against measurements, so it is only an ideal, abrupt interface's and shouldn't be taken for a real device's. On six measured capacitors it did worse than guessing, being about 60 m²/F too low for two of amorphous Al₂O₃, for which sapphire stood in, and from 7 too low to 9 too high for the others. The permittivities were far better than guessing, but also missed the bars that were set beforehand: the static one through a few crystals with soft modes, and the electronic one narrowly.", "cell": {"method": "Both lattices are from r²SCAN+rVV10 in VASP, and the electrode is strained to fit the film. This is the pair's smallest fit, whose faces needn't be those that would grow. The learned potential PET-MAD, with D3's dispersion, relaxed 32 placings and chose the endings and how the two lie. r²SCAN+rVV10 in our DFT code then relaxed the stack to 0.01 eV/Å, within any symmetry that it nearly had, and with the electrode's last 3 Å held where that potential left it. The DFT runs have no spin. It wasn't searched for unstable modes, and nothing tests whether the two would react.", "film": {"bulk_lattice_lengths_A": [11.754, 2.903, 5.61], "atoms": 40, "thickness_between_outer_atoms_A": 21.0, "plane_at_the_interface_before_relaxing": "1 Al and 2 O"}, "electrode": {"bulk_lattice_lengths_A": [4.083, 4.083, 4.083], "atoms": 10, "thickness_between_outer_atoms_A": 8.2, "plane_at_the_interface_before_relaxing": "2 Ag", "strain_in_the_plane": "+0.5% and −2.8%"}, "shortest_distance_across": "2.70 Å, from the electrode's Ag to the film's O"}, "definitions": "The permittivity is along the film's normal. For a film of thickness t, 1/C per area is t/(ε ε₀) plus this one interface's inverse capacitance, and a capacitor's other interface adds its own. t counts from where the film would begin if all its atoms had the density of its middle, and each Å by which that plane is moved into the film adds 11.29/ε m²/F. A negative value only means that the film acts thinner than t. The added oxide thickness is the same quantity in Å of SiO₂. The electrode's imperfect screening is included. A small part of that, the Fermi level's rise within its bands, was worked out from its levels outside the program. Here t counts from 1.78 Å above the electrode's highest atom. Our DFT code's own output counts t from the input's dielectric_boundary, midway between the two sides, and lacks that small part, so it prints another value.", "with_relaxed_ions": {"method": "r²SCAN+rVV10, on 9×5 k-points with 0.15 eV of Gaussian smearing. A charged sheet over the film draws in 3×10¹² electrons per cm², and the values come from a straight line through the potential's change in the film. The ions relax in its field, at 0 K, with the film free along its normal and in shear but clamped in its plane. Constant forces cancel those that the first relaxation left.", "program": "Our DFT code (PAW, 500 eV)", "known_error": "The permittivity was a median of 4% from measurements at room temperature, on 39 crystals, but four of the five measured above 30 came out 18 to 110% too high. The inverse capacitance failed its check, and in trials on about 40 stacks a thicker film, a tighter relaxation or an electrode's finer k-mesh moved it by up to 0.8 m²/F, but for one that then fell into another structure.", "errors_from_the_lines_bend_and_any_leak_alone": {"permittivity": 0.02, "inverse_capacitance_m2_per_F": 0.05}, "static_permittivity": 8.13, "inverse_interface_capacitance_m2_per_F": 1.7, "added_oxide_thickness_A": 0.6}, "with_frozen_ions": {"method": "r²SCAN+rVV10, on 9×5 k-points with 0.15 eV of Gaussian smearing. A charged sheet over the film draws in 3×10¹² electrons per cm², and the values come from a straight line through the potential's change in the film. The ions are frozen.", "program": "Our DFT code (PAW, 500 eV)", "known_error": "The permittivity was 5% too high on average, against 36 measured crystals. This inverse capacitance wasn't compared with measurements. A k-mesh twice as fine moved it by up to 0.3 m²/F on ten electrodes. VASP repeated it within 0.5 on five of the six stacks that had a value in both codes.", "errors_from_the_lines_bend_and_any_leak_alone": {"permittivity": 0.02, "inverse_capacitance_m2_per_F": 0.3}, "electronic_permittivity": 3.02, "inverse_interface_capacitance_m2_per_F": 2.2, "added_oxide_thickness_A": 0.7}, "bulk_crystal": {"method": "The dielectric response of the film's bulk crystal in r²SCAN+rVV10, along the film's normal, at 0 K and in a fixed cell", "program": "our DFT code", "known_error": "Against measurements, the electronic value was 5% too high on average (41 crystals). The static one was a median of 5% off (43), but up to 60% too high where a mode is soft, and over three times too high in rutile.", "pressure_at_this_lattice_GPa": 0.7, "static_permittivity": 8.03, "electronic_permittivity": 3.01}, "structure": {"about": "As relaxed above. The first 40 atoms are the film's.", "cell_in_the_plane_A": [[2.903, 0.0], [0.0, 5.61]], "symbols": "O O Al Al O O Al Al O O O O Al Al O O Al Al O O O O Al Al O O Al Al O O O O Al Al O O Al Al O O Ag Ag Ag Ag Ag Ag Ag Ag Ag Ag", "positions_A": "1.45 1.14 37.94; 1.45 4.30 37.91; 0.00 5.53 37.68; 1.45 2.71 37.10; 0.00 2.70 36.09; 0.00 5.55 35.87; 1.45 5.52 34.90; 0.00 2.79 34.21; 1.45 3.96 34.12; 1.45 1.45 34.01; 0.00 2.62 32.25; 2.91 0.10 32.13; 1.45 1.28 32.08; 0.00 4.15 31.32; 1.45 4.10 30.34; 1.45 1.40 30.22; 0.00 1.35 29.24; 1.45 4.23 28.47; 0.00 5.40 28.43; 2.91 2.87 28.30; 1.45 4.05 26.54; 1.45 1.52 26.41; 0.00 2.70 26.37; 1.45 5.58 25.60; 0.00 5.53 24.62; 0.00 2.83 24.51; 1.45 2.78 23.52; 0.00 0.04 22.76; 1.45 1.22 22.71; 1.45 4.31 22.59; 0.00 5.48 20.83; 0.00 2.97 20.72; 1.45 4.14 20.64; 0.00 1.41 19.93; 1.45 1.37 18.95; 1.45 4.23 18.77; 0.00 4.21 17.76; 1.45 1.40 17.12; 0.00 2.63 16.95; 0.00 0.17 16.92; 0.00 0.01 6.00; 1.45 4.22 8.04; 0.00 0.01 10.12; 1.45 4.21 12.20; 0.00 0.01 14.23; 0.00 2.82 6.00; 1.45 1.41 8.04; 0.00 2.81 10.12; 1.45 1.41 12.20; 0.00 2.81 14.23"}, "run_times": ["structure search with the learned potential PET-MAD and D3 (50 atoms): 143 s on 16 vCPUs (AMD EPYC).", "r²SCAN+rVV10 relaxation of the stack in our DFT code (50 atoms): 82 s on 16 vCPUs (AMD EPYC).", "r²SCAN+rVV10 gating of the stack with frozen ions in our DFT code (50 atoms): 117 s on 16 vCPUs (AMD EPYC).", "r²SCAN+rVV10 gating of the stack with relaxed ions in our DFT code (50 atoms): 679 s on 16 vCPUs (AMD EPYC).", "r²SCAN+rVV10 dielectric response of the bulk crystal in our DFT code (10 atoms): 61 s on 16 vCPUs (AMD EPYC)."]}